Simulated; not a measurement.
{"formula": "C11H8N2", "space_group": "Fdd2", "property": "spin–orbit splittings at the band edges", "method": {"name": "r²SCAN with spin–orbit coupling", "program": "dft", "known_error": "In our tests on 11 semiconductors with no atom heavier than tellurium, r²SCAN's split-off energies were typically 5% under the measured ones (in Carrier and Wei, arXiv:cond-mat/0403409), while its gaps are usually too narrow, and its spin splittings have had only one test against measurement (Sakano et al., arXiv:1205.3005)."}, "notes": ["The bands, and so the gap, were made self-consistent with spin–orbit coupling, with no atom moved.", "Coordinates of k are in the reciprocal axes of the conventional cell.", "The remaining notes are on the crystal's structure and ground state.", "In a crystal of molecules, the gap in r²SCAN+rVV10 was typically 35 to 45% narrower than by G₀W₀ in our tests."], "structure": {"cell": {"a": 10.891, "b": 12.403, "c": 12.129}, "sites": [["C", "8a", 0, 0, 0], ["C", "8a", 0, 0, 0.117], ["C", "8a", 0, 0, 0.3465], ["C", "16b", 0.0567, 0.4716, 0.1361], ["C", "16b", 0.09, 0.4556, 0.0283], ["C", "16b", 0.1107, 0.4898, 0.675], ["C", "16b", 0.1106, 0.4903, 0.7888], ["H", "16b", 0.0536, 0.2324, 0.3804], ["H", "16b", 0.0531, 0.2338, 0.5828], ["H", "16b", 0.084, 0.1619, 0.7433], ["H", "16b", 0.1067, 0.4448, 0.2077], ["N", "8a", 0, 0, 0.4621], ["N", "8a", 0, 0, 0.9045]], "relaxed_in": "r²SCAN+rVV10", "starting_structure": "a measured one from the Crystallography Open Database"}, "values": {"r²SCAN_gap_without_the_coupling_eV": 3.1, "r²SCAN_gap_with_the_coupling_eV": 3.1, "valence_top_at": "near k = (0.33, 0, 0)", "conduction_bottom_at": "near k = (0.02, 0.65, 0.44)", "valence_spin_splitting_meV": 0, "conduction_spin_splitting_meV": 0}, "ground_state": {"method": "r²SCAN+rVV10", "program": "dft", "energy_above_hull_meV_per_atom": 242, "magnetic_order": "none"}, "notes_on_the_results": {"notes": ["Without the coupling, neither edge is a threefold level that lies clear of the other bands, so no split-off energy is given.", "Spins at the valence edge: the band's two branches lie within 1 meV of each other. The edge lies 0.192 Å⁻¹ from Γ, where time reversal makes them meet, and 9.9 meV higher than the band there. That is more than the splitting, so the edge has been moved by something else, and no linear coefficient describes it.", "Spins at the conduction edge: the band's two branches lie within 1 meV of each other. The edge is a valley away from the k-points at which time reversal makes them meet, so it has no linear coefficient.", "The remaining notes are on the crystal's structure and ground state.", "Its volume ends 5% smaller than in the measured structure from which it began. The calculation leaves out thermal and zero-point expansion."]}, "run_times": {"this_property": ["r²SCAN single point (42 atoms, 3×3×3 k-mesh): 27 s on 4 vCPUs (Intel Xeon).", "r²SCAN single point (42 atoms, 5×5×5 k-mesh): 21 s on 16 vCPUs (Intel Xeon).", "r²SCAN single point with band energies, 3 runs (42 atoms, 3×3×3 k-mesh): from 10 s (bands at 18 k-points) to 50 s (bands at 50 k-points) on 16 vCPUs (Intel Xeon), summing to 71 s.", "r²SCAN+SOC single point with band energies (42 atoms, 3×3×3 k-mesh, with a search for the band edges over many further k-points): 88 s on 16 vCPUs (Intel Xeon).", "Together these used 50 vCPU-minutes."]}}